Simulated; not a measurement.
{"formula": "Ba4MgIn3", "space_group": "P4/mmm", "property": "relaxed structure and formation energy", "method": {"name": "r²SCAN", "program": "dft", "known_error": "On alloys and other crystals with few anions or none in our tests, it missed measured formation enthalpies by 0.05 eV per atom and volumes by 1.5% on average. Its competing phases and elements may have used any of our builds. Put on one zero, their energies agreed within 0.13 meV per atom in nine of ten, but about one magnetic run in fifty ended in another state."}, "notes": ["A learned potential took the relaxation's first steps, and DFT finished it. No distortion of lower symmetry was looked for, except any that an order of spins or orbitals brings, so the crystal may be unstable against one.", "The hull is built from a list of measured and predicted phases of these elements, in the same method. Most of those were relaxed by a learned potential and then loosely by DFT, which in a few left the potential's cell as it was.", "The states at the Fermi level are averaged over about 0.1 eV.", "A label such as In1 counts that element's sites, in the structure's order.", "The formation energy is relative to bcc Ba, hcp Mg and tetragonal In.", "Our list of phases has no other structure of this formula, so none was compared."], "caution": "Some of these results are doubtful; see the notes after them.", "values": {"formation_energy_eV_per_atom": -0.415, "energy_above_hull_meV_per_atom": 62, "cohesive_energy_eV_per_atom": 2.55, "band_gap_eV": 0.0, "states_at_fermi_level_per_eV_per_atom": 0.6, "unenhanced_sommerfeld_coefficient_mJ_per_K2_per_mol_of_atoms": 1.41, "density_g_per_cm3": 4.82, "volume_Å3_per_atom": 39.51, "magnetic_order": "ferrimagnetic", "kind_of_order_is_decided_in_this_method": true, "net_moment_μB_per_formula_unit": 0.39, "dimensions_of_bonding": 3, "is_polar": false, "nearest_neighbours_Å": {"Ba–In": 3.69, "Ba–Mg": 3.74}, "neighbours": {"Ba": "6 In (4 at 3.69 and 2 at 3.74 Å), 2 Mg at 3.74 Å and 6 Ba (1 at 4.23, 4 at 4.28 and 1 at 4.38 Å)", "Mg": "8 Ba at 3.74 Å", "In1": "8 Ba at 3.69 Å [cube]", "In2": "8 Ba at 3.74 Å", "In3": "8 Ba at 3.69 Å [cube]"}, "lowest_mixture_of_other_formulas": [{"formula": "BaIn", "space_group": "Cmcm", "share_of_atoms": 0.5, "formation_energy_eV_per_atom": -0.579, "structure_is_from": "the Materials Project"}, {"formula": "Ba2MgIn", "space_group": "Cmcm", "share_of_atoms": 0.5, "formation_energy_eV_per_atom": -0.375, "structure_is_from": "Alexandria"}], "energy_above_that_mixture_meV_per_atom": 62}, "structure": {"cell": {"a": 6.057, "c": 8.616}, "sites": [["Ba", "4i", 0, 0.5, 0.2543], ["Mg", "1a", 0, 0, 0], ["In", "1b", 0, 0, 0.5], ["In", "1c", 0.5, 0.5, 0], ["In", "1d", 0.5, 0.5, 0.5]], "relaxed_in": "r²SCAN", "before_relaxation": {"source": "a calculated one from the Alexandria database", "space_group": "P4/mmm", "cell": {"a": 6.038, "c": 8.67}, "sites": [["Ba", "4i", 0, 0.5, 0.2532], ["Mg", "1a", 0, 0, 0], ["In", "1b", 0, 0, 0.5], ["In", "1c", 0.5, 0.5, 0], ["In", "1d", 0.5, 0.5, 0.5]]}}, "notes_on_the_results": {"notes": ["The relaxed crystal is itself among the listed phases, one from Alexandria.", "DFT often gives a metal weak moments that the real one lacks, so this one's may not be real."]}, "run_times": {"relaxation_and_ground_state": ["The learned potential PET-MAD, first guess at the structure, which DFT may not use (8 atoms): 15 s on 4 vCPUs (AMD EPYC).", "r²SCAN single point, 11 runs: from 8 s (8 atoms, 96 k-points, light settings) to 43 s (16 atoms, 50 k-points, spin-polarised, light settings) on 4 vCPUs (AMD EPYC), summing to 4.1 min.", "r²SCAN single point, 6 runs (16 atoms, spin-polarised, light settings): from 12 s to 21 s (both of those: 48 k-points) on 16 vCPUs (AMD EPYC), summing to 95 s.", "r²SCAN relaxation, 2 runs (8 atoms, spin-polarised, 4 steps): 17 s (108 k-points) and 29 s (256 k-points) on 16 vCPUs (AMD EPYC).", "r²SCAN single point with band energies (8 atoms, 256 k-points, bands at 88 k-points, spin-polarised): 18 s on 16 vCPUs (AMD EPYC).", "Together these used 60 vCPU-minutes."]}}